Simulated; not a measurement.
{"formula": "ZnGeAsP", "space_group": "Cc", "property": "point defect", "of": {"defect": "As on P's site"}, "method": {"name": "DD-RSH-CAM supercell at one k-point, with the atoms held where r²SCAN left them after a search in PBEsol, and corrected for its size", "program": "VASP 6.6.1, with our DFT code for the band gap and the permittivities, and pydefect 0.10.1 for the correction"}, "notes": ["Charges from +2 to −2 were calculated, in a supercell of 48 atoms whose images lie 10.3 Å apart. There, at one mean-value k-point, away from Γ, VASP relaxed 17 defect structures with PBEsol, and then, with r²SCAN, the best at each charge that the defect held. A relaxation stops, often at its first step in the second functional, once it is predicted to gain under 4 meV more in the first or 8 meV in the second, and that gain is counted. One that runs out of steps may have up to 50 meV left. The size correction (after Kumagai and Oba) uses a static permittivity of 13.3 to 13.7 by axis.", "An electron that might trap itself beside it wasn't sought. Only the nearest neighbours are listed, so longer bonds may be left out.", "The remaining notes are on the crystal's structure and ground state.", "The gap in r²SCAN is typically 20 to 30% too narrow, by our tests."], "values": {"host_band_gap_eV": 1.69, "stable_charges": [0], "transition_levels": []}, "structure": {"cell": {"a": 7.87, "b": 7.863, "c": 6.72, "beta": 125.5}, "sites": [["Zn", "4a", 0, 0.1345, 0], ["Ge", "4a", 0.0136, 0.3798, 0.5001], ["As", "4a", 0.1341, 0.1245, 0.7501], ["P", "4a", 0.1317, 0.3781, 0.2505]], "relaxed_in": "r²SCAN", "starting_structure": "a calculated one from the Open Quantum Materials Database"}, "ground_state": {"method": "r²SCAN", "program": "our DFT code", "energy_above_hull_meV_per_atom": 3, "magnetic_order": "none"}, "notes_on_the_results": {"notes": ["VASP then ran DD-RSH-CAM on one of the defect's structures and on the perfect cell, with the atoms held. Those are the states that were stable in r²SCAN or might become so, and the hybrid hasn't tested any other charge. The valence-band top is the perfect cell's highest level, moved by r²SCAN's step from its k-point to the true top, and the gap of 1.7 eV is DD-RSH-CAM's by our DFT code. DD-RSH-CAM's share of exact exchange falls from 100% at short range to 8% at long range, which is the inverse of the crystal's electronic permittivity, and is half way between at 0.4 Å.", "The defect is neutral at every Fermi level, with no level found in the gap. No positive state was found to be stable in the gap. No negative state was found to be stable in the gap.", "Counting from the valence-band top, the study from r²SCAN's energies, in HSE06's gap of 1.6 eV, has no level in the gap.", "At a charge of 0, it has 2 Ge at 2.42 Å and 2 Zn at 2.43 Å, where P had 2 Ge at 2.34 Å and 2 Zn at 2.36 Å."], "on_the_method": {"known_error": "This sort of defect wasn't checked systematically, but donors' levels deeper than 0.1 eV were 0.4 eV from measured ones on average, and anion vacancies' 0.2 eV."}}, "run_times": {"this_property": ["Our DFT code, r²SCAN DFPT permittivity and Born charges with their ground state (8 atoms, 128 k-points, 432-point k-mesh for the density and further k-points of its own for the field's response): 69 s on 16 vCPUs (AMD EPYC).", "Our DFT code, RPA@r²SCAN dielectric matrix at one q-point with its ground state (8 atoms, 4 k-points, 706 empty bands, 150 eV screening cutoff): 11 s on 16 vCPUs (AMD EPYC).", "Our DFT code, DD-RSH-CAM single point (8 atoms, 100 k-points): 56 s on 16 vCPUs (AMD EPYC).", "Our DFT code, DD-RSH-CAM's screened stand-in single point with band energies (8 atoms, 100 k-points, bands at 3 k-points): 81 s on 16 vCPUs (AMD EPYC).", "Our DFT code, r²SCAN single point (8 atoms, 60 k-points): 8 s on 4 vCPUs (AMD EPYC).", "Our DFT code, HSE06 single point with band energies (8 atoms, 100 k-points, bands at 3 k-points): 98 s on 16 vCPUs (AMD EPYC).", "Our DFT code, r²SCAN single point with band energies (8 atoms, 128 k-points, bands at 4 k-points): 13 s on 4 vCPUs (AMD EPYC).", "Our DFT code, r²SCAN DFPT Γ-point phonons, permittivity and Born charges with their ground state (8 atoms, 128 k-points, 432-point k-mesh for the density and further k-points of its own for the field's response): 1.7 min on 16 vCPUs (AMD EPYC).", "pydefect, finite-size charge corrections, 14 runs: 2 to 3 s each on 4 vCPUs (AMD EPYC), summing to 29 s.", "Its runs, timed or not, include those on the perfect crystal, and the semilocal search for the defect's structures."]}}